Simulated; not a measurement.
{"formula": "ZrFe6Sn6", "space_group": "P6/mmm", "property": "electric field gradients and quadrupole couplings", "method": {"name": "r²SCAN", "program": "dft", "known_error": "In our tests on 74 crystals, none a known magnet or with a U, 83 quadrupole couplings lay typically 10% from the measured ones, but small ones can be far off, and in four salts with nearly degenerate d orbitals Fe's Mössbauer splittings were mostly 1.6 to 3 times too large."}, "notes": ["The gradients are for atoms at rest. Vzz is the tensor's principal value of largest size. A coupling is the size of eQVzz/h, for the isotope's tabulated quadrupole moment Q (Stone, IAEA, INDC(NDS)-0833, 2021). A site's number counts its element's sites in the structure's order.", "Spin–orbit coupling is left out, which can move the gradients at and beside Sn. In our tests it moved some heavy elements' by next to nothing, and Bi's in Bi₂Se₃ by over half.", "The gradients are those of the magnetic state, whose order, uneven filling of the orbitals or slight distortion can give a site a gradient or an asymmetry that the structure's symmetry forbids. Where it makes a site's atoms differ, the largest is given. An NQR line leaves out the hyperfine field of that order, which would split it.", "The remaining notes are on the crystal's structure and ground state.", "r²SCAN puts the magnetic metals Cr, Fe and Co too low in energy beside many of their compounds, so one that has been made can seem unstable, most of all where that element is among its competing phases. r²SCAN puts grey tin, the reference for Sn, about 0.1 eV per atom too far below white tin, the metal (against the real difference in Mehl et al., arXiv:2010.07168). So a metal's formation energy can be about 0.1 eV too high for each Sn atom, as our fit to measured intermetallics also finds, with a wide scatter. That changes its energy above the hull only where elemental Sn is a competing phase.", "r²SCAN can give a metal moments that are too large, or that the real one lacks, and can choose the wrong order."], "caution": "Some of these results are doubtful; see the notes after them.", "values": {"sites": {"Zr": {"Vzz_1e21_V_per_m2": -2.88, "asymmetry": 0.0, "Vzz_axis": "along c (towards a neighbouring Sn)", "isotope": "91Zr", "quadrupole_coupling_size_MHz": 12.2, "highest_NQR_line_MHz": 3.67}, "Fe": {"Vzz_1e21_V_per_m2": 3.47, "asymmetry": 0.75}, "Sn1": {"Vzz_1e21_V_per_m2": -12.0, "asymmetry": 0.0}, "Sn2": {"Vzz_1e21_V_per_m2": -21.7, "asymmetry": 0.0}, "Sn3": {"Vzz_1e21_V_per_m2": -5.51, "asymmetry": 0.0}}}, "structure": {"cell": {"a": 5.361, "c": 8.937}, "sites": [["Zr", "1a", 0, 0, 0], ["Fe", "6i", 0.5, 0, 0.2478], ["Sn", "2c", "1/3", "2/3", 0], ["Sn", "2d", "1/3", "2/3", 0.5], ["Sn", "2e", 0, 0, 0.328]], "relaxed_in": "r²SCAN", "starting_structure": "a calculated one from the Materials Project"}, "ground_state": {"method": "r²SCAN", "program": "dft", "energy_above_hull_meV_per_atom": 59, "magnetic_order": "antiferromagnetic"}, "notes_on_the_results": {"notes": ["At Fe, Sn1, Sn2 and Sn3, a coarser mesh of k-points may change the gradient by up to a quarter, or by 0.04 × 10²¹ V/m² where it is small."]}, "run_times": {"this_property": ["r²SCAN single point with electric field gradients, 2 runs (13 atoms, spin-polarised): 73 s (486 k-points) and 2.1 min (1,008 k-points) on 16 vCPUs (Intel Xeon)."]}}